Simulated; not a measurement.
{"formula": "KTlSr2Cl6", "space_group": "R3", "property": "effective masses", "method": {"name": "r²SCAN+rVV10 without spin–orbit coupling or phonons, as the bare bands' conductivity masses, averaged over each edge's carriers at 300 K", "program": "The DFT code and BoltzTraP2 26.3.1"}, "notes": ["A carrier's mass is the harmonic mean over directions.", "The distance to the next band is the least at one k-point, among the states within 0.1 eV of the edge.", "Spin–orbit coupling on its heavy atoms can change the masses markedly.", "Coordinates of k are in the reciprocal axes of the conventional cell.", "The remaining notes are on the crystal's structure and ground state.", "Without spin–orbit coupling, the gap in r²SCAN+rVV10 of a halide of Tl or Pb is typically about 10% too narrow.", "With spin–orbit coupling a gap in r²SCAN+rVV10 is usually too narrow, so it needn't be nearer the real one than the gap without."], "caution": "Some of these results are doubtful; see the notes after them.", "values": {"electron_mass_mₑ": 1.0, "electron_masses_by_direction_mₑ": {"in the ab plane": 1.3, "along c": 0.68}, "electron_density_of_states_mass_mₑ": 1.0, "effective_density_of_conduction_states_at_300_K_per_cm3": 2.5e+19, "conduction_bottom_at": "zone-boundary point k = (0, 0, 1.5)", "distance_to_the_next_conduction_band_eV": 1.0, "hole_mass_mₑ": 5.5, "hole_masses_by_direction_mₑ": {"in the ab plane": 6.7, "along c": 4.0}, "hole_density_of_states_mass_mₑ": 5.0, "effective_density_of_valence_states_at_300_K_per_cm3": 2.8e+20, "valence_top_at": "zone-boundary point k = (0, 0, 1.5)", "distance_to_the_next_valence_band_eV": 0.77}, "structure": {"cell": {"a": 7.703, "c": 19.066}, "sites": [["K", "3a", 0, 0, 0], ["Tl", "3a", 0, 0, 0.4962], ["Sr", "3a", 0, 0, 0.2183], ["Sr", "3a", 0, 0, 0.7162], ["Cl", "9b", 0.0639, 0.3567, 0.2874], ["Cl", "9b", 0.0754, 0.7207, 0.7886]], "relaxed_in": "r²SCAN+rVV10", "starting_structure": "a calculated one from the Alexandria database"}, "ground_state": {"method": "r²SCAN+rVV10", "program": "dft", "energy_above_hull_meV_per_atom": 63, "magnetic_order": "none"}, "notes_on_the_results": {"on_the_method": {"known_error": "We have no test on bands as narrow as its holes', whose masses depend strongly on the functional, and whose real carriers often hop as small polarons."}}, "run_times": {"this_property": ["r²SCAN+rVV10 single point with band energies (10 atoms, 3×3×3 k-mesh, bands at 30 k-points): 16 s on 4 vCPUs (Intel Xeon).", "r²SCAN+rVV10 single point with band energies, 4 runs (10 atoms, 3×3×3 k-mesh): from 13 s (bands at 83 k-points) to 28 s (bands at 320 k-points) on 16 vCPUs (Intel Xeon), summing to 72 s.", "BoltzTraP2, band interpolation and Boltzmann transport (10 atoms, 2 bands, 196 irreducible k-points): 3 s on 4 vCPUs (Intel Xeon).", "Together these used 20 vCPU-minutes."]}}